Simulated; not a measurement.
{"material": "amorphous SiO₂/largely crystalline HfO₂ with an oxide layer of 75% Ag and 25% Be", "family": "dipole layers between amorphous silica and largely crystalline hafnia", "design": {"dopant": "Be", "codopant": "Ag", "share": 75}, "added_cations_1e14_per_cm2": {"Ag": 5.44, "Be": 1.81}, "method": "Learned potentials made this structure. NEP89 quenched the two films, and PET-MAD relaxed them, and then, with every mass set to 25 u, melted the middle of the stack at 5000 K, held it at 3200 K for 4.5 ps, cooled it to 1400 K in 9 ps and then to 100 K, and relaxed it. r²SCAN at 500 eV (PAW, Γ point, dipole correction) then relaxed it for up to 12 steps, towards 0.12 eV/Å. Atoms tagged 0 stayed where the potentials put them, and those tagged 2 moved as one body. The undoped stacks' and crystalline oxides' values were calculated beforehand in the DFT code, with the same PAW files. A threshold shift is the vacuum step of a blank, which is the same stack with a layer of HfO₂, less this stack's.", "check_against_measurements": "This method missed its check: for six elements, differences between mean shifts were 0.32 V off, where 0.25 was allowed and predicting no change gives 0.44. That supports a large change's direction, and not its size. The other quantities are unchecked. No measured shift was compared for Ag. No measured shift was compared for Be.", "limits": "There is no silicon channel, gate metal or fixed charge, and the layer was put at the interface by hand. The potentials have no explicit long-range electrostatics. PET-MAD's energies favour large dipoles more than r²SCAN's do, so it probably exaggerates differences between layers. The slab's free faces can set its gap. The melt's height is fixed by an assumed volume for each oxide, which the added thickness mostly repeats.", "note": "This is one small glass. Its step scatters from glass to glass by 0.6 to 1.2 V, depending on the layer, so only the mean of many is a prediction. A state's shares are as the DFT code divides it among the atoms, and another division would give other shares.", "zero_of_the_shifts": "The blank only adds HfO₂ to HfO₂, which should shift nothing, yet its vacuum step lies 0.26 ± 0.05 V from that of the stack with no layer, for an unknown cause. So the zero of these shifts is unsure by about that much, and those from the blank were mostly more negative than the measured ones.", "threshold_shift_of_all_cells_V": {"mean": -0.872, "standard_error": 0.078, "cells": 122, "mean_from_the_stack_with_no_layer": -0.612}, "r2SCAN": {"vacuum_step_hafnia_less_silica_eV": -1.1, "slab_gap_eV": 2.385, "highest_filled_state_shares": {"O": 0.49, "Si": 0.01, "Hf": 0.01, "Ag": 0.48, "Be": 0.0}, "lowest_empty_state_shares": {"O": 0.37, "Si": 0.02, "Hf": 0.03, "Ag": 0.58, "Be": 0.0}, "threshold_shift_V": -0.754, "largest_force_left_eV_per_angstrom": 0.09, "dopants": {"Ag": {"effective_coordination_number": 3.56, "oxygen_bond_angstrom": 2.366, "share_of_its_oxygens_on_Si": 0.52, "share_of_its_oxygens_on_Hf": 0.67}, "Be": {"effective_coordination_number": 3.29, "oxygen_bond_angstrom": 1.613, "share_of_its_oxygens_on_Si": 0.67, "share_of_its_oxygens_on_Hf": 0.33}}, "Si_O_Si_bridges": 42, "oxygens_on_one_Si": 12, "O_O_bonds": 0}, "structure_from_the_learned_potentials": {"cell_angstrom": [10.5, 10.5, 28.0], "elements": "O O O O O O O O O O Si O O Si O Si O Si Si Si O O Si O Si Si O O O O O O O O O Si Si Si Si O O O O Si Si Si Si O O O O O O Si O Si Si Si O Si Si O O O Si O O O O O O O Hf O O Hf O O O Hf Hf O Hf O Hf Hf Hf Hf O Hf O O Hf O O O Hf Hf Hf O O O O O O O O O O O O Hf Hf O Hf Hf O O O Hf O O Hf O O O O O Hf O O O O O O Hf O O Hf O O O O Hf O Ag Be O Ag Ag O Ag Ag Be O O Ag", "tags": "0000001010011001100101110011100000010111111100110101001010111010101111111112112222111122112121221122222111122212112212111111212121221221221122221111111111111", "positions_angstrom": [[5.554, 1.892, 6.071], [6.562, 4.452, 5.563], [10.26, 9.547, 7.508], [0.335, 1.472, 8.627], [4.855, 10.169, 7.435], [3.696, 0.195, 5.095], [1.434, 4.42, 13.002], [0.95, 10.071, 5.181], [2.866, 8.572, 10.016], [6.982, 8.707, 7.536], [5.445, 3.518, 6.365], [3.835, 2.59, 18.685], [5.369, 1.735, 10.413], [2.313, 3.588, 5.999], [0.058, 5.784, 7.774], [3.528, 7.216, 9.43], [1.349, 8.681, 12.217], [0.138, 5.9, 6.159], [1.889, 1.726, 8.231], [4.955, 6.864, 17.623], [4.656, 7.613, 8.34], [0.482, 7.497, 9.864], [1.03, 9.567, 13.586], [7.92, 5.643, 11.696], [2.177, 0.62, 5.555], [10.296, 10.442, 8.837], [4.783, 4.363, 12.373], [3.245, 2.168, 11.947], [7.413, 2.924, 11.697], [8.821, 9.131, 5.478], [3.919, 3.954, 5.907], [5.776, 3.847, 7.955], [0.394, 7.495, 5.81], [2.238, 0.575, 7.163], [6.264, 9.827, 5.295], [6.391, 1.66, 11.675], [7.304, 8.705, 5.923], [3.824, 2.298, 10.461], [0.941, 6.124, 9.098], [0.488, 8.524, 14.722], [8.206, 4.071, 9.518], [6.034, 5.269, 10.006], [3.94, 6.397, 10.764], [4.664, 4.948, 10.861], [7.601, 5.665, 6.005], [6.919, 4.729, 8.759], [7.661, 9.641, 10.42], [5.57, 1.854, 13.031], [7.612, 5.646, 7.627], [2.456, 6.352, 8.575], [9.173, 5.46, 5.558], [8.752, 10.338, 9.432], [2.057, 3.175, 7.546], [10.387, 9.056, 5.966], [0.734, 10.029, 10.073], [5.102, 0.3, 5.951], [8.695, 7.034, 12.118], [5.566, 8.991, 8.301], [9.775, 3.817, 11.721], [1.36, 8.664, 10.618], [8.303, 4.121, 11.137], [7.103, 7.134, 5.468], [8.306, 8.261, 11.079], [1.957, 2.213, 5.132], [0.446, 4.956, 11.869], [1.336, 4.87, 5.649], [6.183, 9.351, 9.77], [10.233, 6.39, 12.332], [3.824, 3.855, 10.009], [0.963, 5.056, 10.322], [2.883, 1.489, 9.452], [7.272, 0.259, 11.588], [6.825, 0.442, 18.695], [9.975, 0.753, 17.233], [8.753, 4.488, 17.991], [1.283, 7.243, 21.373], [10.318, 0.11, 13.188], [4.006, 5.735, 18.21], [8.283, 5.877, 22.849], [10.033, 4.578, 22.478], [4.785, 1.994, 21.376], [4.785, 5.874, 22.845], [10.096, 5.954, 18.754], [8.417, 6.913, 19.364], [10.182, 10.416, 18.938], [7.532, 7.872, 17.909], [6.531, 9.827, 22.475], [6.536, 4.581, 22.476], [3.387, 2.566, 14.492], [4.356, 2.488, 16.446], [6.532, 8.354, 21.083], [9.298, 7.165, 16.968], [1.282, 1.992, 21.377], [1.092, 1.699, 19.228], [1.282, 8.683, 22.898], [8.281, 0.625, 22.852], [4.783, 9.89, 16.669], [9.867, 2.743, 17.653], [10.031, 9.828, 22.476], [3.034, 3.104, 21.092], [10.033, 3.104, 21.09], [8.28, 8.684, 22.895], [4.786, 3.434, 22.902], [1.198, 6.944, 19.217], [0.947, 5.796, 15.465], [5.656, 7.664, 18.844], [5.687, 3.845, 15.856], [4.78, 0.625, 22.848], [10.033, 8.354, 21.086], [3.033, 8.355, 21.086], [8.44, 5.33, 14.916], [8.282, 7.242, 21.371], [9.85, 6.87, 15.04], [8.338, 9.515, 18.93], [4.782, 7.243, 21.371], [3.034, 4.578, 22.478], [8.388, 1.733, 19.182], [1.284, 5.873, 22.846], [1.462, 9.612, 18.656], [1.741, 4.031, 15.024], [6.379, 6.358, 16.888], [0.438, 2.98, 15.923], [2.791, 4.314, 18.743], [0.783, 4.254, 18.515], [8.284, 3.435, 22.902], [6.743, 9.54, 16.995], [10.03, 5.825, 20.89], [5.935, 1.486, 17.269], [8.283, 1.992, 21.378], [2.9, 3.947, 16.72], [1.282, 3.432, 22.905], [3.026, 0.576, 20.891], [8.33, 2.691, 16.257], [3.033, 5.827, 20.892], [10.029, 0.576, 20.892], [2.814, 0.576, 18.784], [4.783, 8.682, 22.899], [6.53, 0.576, 20.892], [7.487, 4.519, 16.396], [4.75, 10.305, 18.776], [1.28, 0.624, 22.85], [6.535, 5.826, 20.888], [6.536, 3.105, 21.088], [3.032, 9.83, 22.476], [2.325, 10.404, 14.014], [6.921, 1.752, 14.804], [3.427, 0.864, 14.36], [3.143, 0.722, 16.843], [1.758, 7.879, 17.065], [1.044, 1.763, 12.253], [4.788, 0.44, 15.02], [9.721, 1.29, 14.904], [8.122, 9.894, 13.738], [4.232, 2.834, 13.012], [4.174, 7.941, 16.654], [8.435, 7.628, 13.594], [6.473, 4.966, 13.675]]}, "structure_after_r2SCAN": {"cell_angstrom": [10.5, 10.5, 28.0], "elements": "O O O O O O O O O O Si O O Si O Si O Si Si Si O O Si O Si Si O O O O O O O O O Si Si Si Si O O O O Si Si Si Si O O O O O O Si O Si Si Si O Si Si O O O Si O O O O O O O Hf O O Hf O O O Hf Hf O Hf O Hf Hf Hf Hf O Hf O O Hf O O O Hf Hf Hf O O O O O O O O O O O O Hf Hf O Hf Hf O O O Hf O O Hf O O O O O Hf O O O O O O Hf O O Hf O O O O Hf O Ag Be O Ag Ag O Ag Ag Be O O Ag", "tags": "0000001010011001100101110011100000010111111100110101001010111010101111111112112222111122112121221122222111122212112212111111212121221221221122221111111111111", "positions_angstrom": [[5.554, 1.892, 6.071], [6.562, 4.452, 5.563], [10.26, 9.547, 7.508], [0.335, 1.472, 8.627], [4.855, 10.169, 7.435], [3.696, 0.195, 5.095], [1.478, 4.412, 12.936], [0.95, 10.071, 5.181], [2.872, 8.567, 9.992], [6.982, 8.707, 7.536], [5.445, 3.518, 6.365], [3.818, 2.587, 18.603], [5.397, 1.719, 10.378], [2.313, 3.588, 5.999], [0.058, 5.784, 7.774], [3.527, 7.21, 9.415], [1.368, 8.655, 12.188], [0.138, 5.9, 6.159], [1.889, 1.726, 8.231], [5.001, 6.837, 17.478], [4.656, 7.613, 8.34], [0.494, 7.489, 9.842], [1.025, 9.571, 13.525], [7.954, 5.628, 11.628], [2.177, 0.62, 5.555], [10.296, 10.442, 8.837], [4.792, 4.36, 12.346], [3.27, 2.16, 11.912], [7.439, 2.899, 11.666], [8.821, 9.131, 5.478], [3.919, 3.954, 5.907], [5.776, 3.847, 7.955], [0.394, 7.495, 5.81], [2.238, 0.575, 7.163], [6.264, 9.827, 5.295], [6.412, 1.642, 11.648], [7.304, 8.705, 5.923], [3.854, 2.284, 10.43], [0.954, 6.12, 9.078], [0.471, 8.531, 14.654], [8.201, 4.042, 9.49], [6.038, 5.29, 9.995], [3.926, 6.383, 10.747], [4.668, 4.944, 10.839], [7.601, 5.665, 6.005], [6.919, 4.729, 8.759], [7.67, 9.637, 10.405], [5.58, 1.856, 12.991], [7.612, 5.646, 7.627], [2.464, 6.35, 8.547], [9.173, 5.46, 5.558], [8.751, 10.35, 9.42], [2.057, 3.175, 7.546], [10.387, 9.056, 5.966], [0.739, 10.02, 10.06], [5.102, 0.3, 5.951], [8.713, 7.022, 12.059], [5.566, 8.991, 8.301], [9.8, 3.801, 11.688], [1.371, 8.656, 10.594], [8.326, 4.095, 11.107], [7.103, 7.134, 5.468], [8.323, 8.248, 11.024], [1.957, 2.213, 5.132], [0.466, 4.939, 11.828], [1.336, 4.87, 5.649], [6.187, 9.35, 9.765], [10.249, 6.373, 12.292], [3.85, 3.843, 9.978], [0.976, 5.038, 10.284], [2.901, 1.48, 9.431], [7.287, 0.239, 11.582], [6.81, 0.415, 18.587], [9.95, 0.725, 17.118], [8.776, 4.45, 17.881], [1.225, 7.234, 21.246], [10.315, 0.09, 13.078], [4.083, 5.724, 18.151], [8.225, 5.869, 22.721], [9.975, 4.569, 22.35], [4.728, 1.985, 21.249], [4.728, 5.866, 22.718], [10.062, 5.93, 18.642], [8.378, 6.904, 19.231], [10.159, 10.386, 18.814], [7.56, 7.873, 17.752], [6.473, 9.818, 22.348], [6.478, 4.573, 22.348], [3.391, 2.567, 14.43], [4.368, 2.493, 16.39], [6.474, 8.346, 20.956], [9.312, 7.15, 16.849], [1.224, 1.984, 21.25], [1.022, 1.674, 19.089], [1.224, 8.674, 22.771], [8.223, 0.616, 22.725], [4.772, 9.854, 16.566], [9.908, 2.713, 17.567], [9.973, 9.82, 22.349], [2.976, 3.095, 20.964], [9.975, 3.096, 20.962], [8.222, 8.675, 22.768], [4.729, 3.426, 22.775], [1.162, 6.928, 19.093], [0.975, 5.793, 15.38], [5.687, 7.701, 18.661], [5.721, 3.801, 15.753], [4.722, 0.616, 22.72], [9.975, 8.345, 20.958], [2.975, 8.347, 20.958], [8.497, 5.284, 14.803], [8.225, 7.234, 21.243], [9.886, 6.849, 14.937], [8.316, 9.492, 18.817], [4.724, 7.234, 21.244], [2.976, 4.569, 22.351], [8.347, 1.711, 19.071], [1.226, 5.865, 22.719], [1.446, 9.595, 18.551], [1.779, 4.027, 14.961], [6.416, 6.321, 16.747], [0.478, 2.969, 15.844], [2.801, 4.339, 18.672], [0.802, 4.248, 18.44], [8.226, 3.426, 22.775], [6.742, 9.551, 16.858], [9.972, 5.817, 20.763], [5.926, 1.485, 17.19], [8.225, 1.983, 21.25], [2.926, 3.987, 16.653], [1.224, 3.423, 22.778], [2.968, 0.568, 20.764], [8.372, 2.654, 16.145], [2.975, 5.818, 20.764], [9.971, 0.567, 20.765], [2.779, 0.567, 18.651], [4.725, 8.674, 22.772], [6.472, 0.568, 20.764], [7.525, 4.477, 16.275], [4.702, 10.281, 18.648], [1.222, 0.615, 22.723], [6.477, 5.818, 20.761], [6.478, 3.096, 20.961], [2.974, 9.821, 22.349], [2.317, 10.411, 13.951], [6.941, 1.683, 14.736], [3.415, 0.869, 14.32], [3.124, 0.733, 16.726], [1.848, 7.806, 17.006], [1.082, 1.761, 12.195], [4.785, 0.445, 14.951], [9.721, 1.32, 14.742], [8.103, 9.836, 13.764], [4.25, 2.83, 12.977], [4.204, 7.885, 16.48], [8.438, 7.612, 13.53], [6.492, 4.977, 13.626]]}, "run_times": ["melt and quench of 2 cells with the learned potential PET-MAD, 64 runs (157 atoms): 2,013 to 5,368 s each on 4 vCPUs (AMD EPYC, Intel Xeon).", "r²SCAN relaxation, 124 runs (157 atoms): 107 to 749 s each on 16 vCPUs (AMD EPYC, Intel Xeon).", "HSE06 single point, 4 runs (157 atoms): 592 to 692 s each on 16 vCPUs (AMD EPYC)."]}